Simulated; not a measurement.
{"defect": "a vacancy of O", "place": "4.0 Å into the amorphous SiO₂ from interface 1, relaxed Si₀.₂₅Ge₀.₇₅(001) under SiO₂", "stack": "SiO₂ on relaxed Si₀.₂₅Ge₀.₇₅(001)", "series": ["the O vacancy in a stack of SiO₂ on relaxed Si₀.₂₅Ge₀.₇₅(001), by its depth at interface 1, relaxed Si₀.₂₅Ge₀.₇₅(001) under SiO₂"], "model": "The clean cell has 212 atoms and is 11.2 × 11.2 Å in the plane. It repeats 18 Å of Si₀.₂₅Ge₀.₇₅ and 12 Å of amorphous SiO₂, with no vacuum. In the plane the Si₀.₂₅Ge₀.₇₅ has r²SCAN's lattice constant (a = 5.611 Å). The alloy is ordered, but its atoms that bond to the film's anions are all Si, and those that bear H are Ge. Its band edges are those of a 16-atom cell of another order, which in r²SCAN lay within 0.06 eV (about 10% of the gap) of the mean of six random 64-atom ones. The film is one small, fully bonded network of about 2.2 g/cm³, which stands in for the glass. The channel's atoms with one, two and three bonds to O number 5, 2 and 1 at interface 1, and 4, 3 and 2 at interface 2. The cell has the bonds of a model of SiO₂ on relaxed Si₀.₅Ge₀.₅(001). That is one of 48 networks that were annealed by switching bonds under a model of springs, with four H atoms on chosen sorts of site. The learned potential PET-MAD relaxed the lowest, and r²SCAN chose among eight for a low energy, a clean gap, a small field in the channel and a usual density. The cell was aged until 47 anneals and pushes with PET-MAD proposed nothing that r²SCAN put 0.01 eV lower. r²SCAN then relaxed its atoms and its period. A real interface has many local structures, and this is only one. The alloy's order has two planes of pure Ge and two of half Ge in turn, which a trend with depth will follow.", "method": "Plane-wave PAW DFT in our DFT code, with waves that fade out about a cutoff of 510 eV and end at 561, the one k-point (¼, ¼, ¼) and 0.01 eV of Gaussian smearing. The meta-GGA r²SCAN and the screened hybrid HSE06 each relaxed all the atoms, at a fixed lattice. The learned potential PET-MAD, which knows no charge, relaxed 48 starts near this site and proposed 12 forms. Rough neutral single points, and then the relaxed states' orbitals, suggested which charges could be stable with the Fermi level between about -1.6 and 2.5 eV on HSE06's scale below. No charge past ±4 was tried, nor past ±2 in a cell that differs from the clean one only by an O atom or an added H. r²SCAN relaxed the likeliest forms, and some that were built by rule, with the charge +2, +1 or 0. In each charge that it held, it also relaxed any new form among the lowest two that another learned potential found from those forms and 32 or more distortions. That search had two rounds, whose starts and forms are counted together, repeats included. The second had more and other distortions, and handed up to twice as many forms to r²SCAN. In the end each charge's Gaussian was moved across the layers from the defect's centre, by its fitted dipole over that charge and by 4 Å at most. The dipole was fitted again there, and that correction is the one used unless it gave a lower energy. The forms were then ranked again. HSE06 relaxed the lowest of them and further starts, with the charge +2, +1 or 0. Each charge's lowest state was then solved again, in every functional, with a free spin and a search for lower electronic states. A charge counts only if it stays at the defect. Its periodic images are removed by this study's own solution of Komsa and Pasquarello's model, with a Gaussian charge and a fitted dipole between layers of calculated permittivity, lined up at the far atoms. As a check, HSE06 relaxed each state again in a cell of twice the area, without that search. A layer's band edges are calculated apart, in the same functional on a k-mesh, and lined up by the potential at its inner atoms. They are the bulk material's, and lack a thin layer's confinement, though a monolayer's are those of the lone sheet. A crystal's have r²SCAN's shift from spin–orbit coupling, which nothing else has, and a glass's lie in the tails of its bands. No energy has vibrations or temperature.", "known_errors": "Against 10 measured levels of dangling bonds at Si and SiC under SiO₂, HSE06 was 0.58 eV off on average (28% of the gap). That failed our check, as it did no better between like cases than predicting no change. On Si its +1/0 levels were on average 0.31 eV too low (28%), and its 0/−1 levels 0.13 eV too high (12%). On SiC those of a C adatom over a second-layer C, which may not be the measured centre, were 2.01 eV too high (62%). Against 46 measured levels of main-group defects in bulk crystals, placed in the middle of such stacks' channels, HSE06 gave a value for 43, and was 0.13 eV off on average (7% of the gap). That missed our marks, but beat predicting no change between like cases. Against 24 measured levels of transition metals placed likewise, HSE06 was 0.18 eV off on average (13% of the gap). That passed our check. Against 9 measured levels in insulators, which are less surely assigned, HSE06 gave a value for 7, and was 0.54 eV off on average (8% of the insulator's calculated gap), mostly too low. That missed our marks, but beat predicting no change between like cases. Against 36 measured valence offsets at insulators, HSE06 was 0.73 eV off on average (36% of their size), mostly too low. That missed our marks, but beat predicting no change between like cases. HSE06's isotropic hyperfine couplings were a median of 22% from 9 measured ones. That missed our marks, but beat predicting no change between like cases. This stack's HSE06 barrier for electrons from Si₀.₂₅Ge₀.₇₅ into amorphous SiO₂, as a mean over its interfaces, is 0.81 eV (26%) under one laboratory's measurement. A 4×4 k-mesh moved r²SCAN's formation energies of seven defects by up to 0.03 eV (about 1%) in a stack on Si that is 12 Å wide, and a Si vacancy's by 0.18 eV (about 5%) in one of 11 Å. The search for forms had one round unless the method says two, and it can miss a lower one, above all in a glass. After one round, a harder search put some charge over 0.1 eV lower in r²SCAN in 18 of 70 random defects, by 0.55 eV on average (19% of those formation energies) and up to 1.3. After two, a third round did so in 8 of 50 others, by 0.47 eV on average (23% of those formation energies) and up to 1.0. A state with fewer than two unpaired electrons had our DFT code's light search for lower electronic states, and its standard one lowered none of 180 such states. In 139 defects, VASP's r²SCAN levels on the same structures differed by 0.02 eV on average (0.8% of the first layer's HSE06 gap).", "notes": ["A cell of twice the area moves HSE06's energy of charge +2 by +0.15 eV, so the values aren't converged to better than that.", "The defect may have further levels in its own layer's wider gap, since a charge whose orbital lies in the bands of Si₀.₂₅Ge₀.₇₅ can't be kept on it here.", "At a level outside the gap of Si₀.₂₅Ge₀.₇₅, one of the two charges would in time give its carrier to those bands. It stays at the defect here, since this thin cell's gap is wider or its own atoms hold it."], "conventions": "Edges, levels and orbitals count from each functional's own valence edge of Si₀.₂₅Ge₀.₇₅, where that layer comes nearest to the defect. A formation energy has the Fermi level there, and exchanges atoms with O₂ molecules. Atoms keep their numbers in the clean stack. The near atoms' places count from the defect's centre, with z across the layers. Each is at its periodic image nearest that, so a bond may cross the cell's edge. An IAO charge is an atom's charge in our DFT code's intrinsic atomic orbitals. A distortion includes any shift of whole layers against each other, which so small a cell can exaggerate.", "the_site_in_the_clean_stack_in_HSE06": {"atoms": [{"atom": "O171", "bonds_angstrom": ["Si 1.602", "Si 1.607"], "bond_angles_degrees": [160.3], "iao_charge": -0.93}], "distances_between_its_neighbours_angstrom": [3.16]}, "band_edges_eV": {"HSE06": {"Si₀.₂₅Ge₀.₇₅": {"valence": 0.0, "conduction": 0.83}, "amorphous SiO₂": {"valence": -4.35, "conduction": 3.12}}, "HISS": {"Si₀.₂₅Ge₀.₇₅": {"valence": 0.0, "conduction": 1.11}, "amorphous SiO₂": {"valence": -4.91, "conduction": 3.63}}, "TASK": {"Si₀.₂₅Ge₀.₇₅": {"valence": 0.0, "conduction": 0.82}, "amorphous SiO₂": {"valence": -4.1, "conduction": 4.4}}, "r²SCAN": {"Si₀.₂₅Ge₀.₇₅": {"valence": 0.0, "conduction": 0.48}, "amorphous SiO₂": {"valence": -3.71, "conduction": 2.65}}, "G₀W₀ from HSE06, in the bulk crystal, on HSE06's scale, with no like correction to the defect's levels": {"known_error": "G₀W₀'s edges aren't shown to be better than the hybrids'. It has no vertex terms or vibrations, its gap of Si is 1.41 eV, or 26% over the 1.12 measured at room temperature, and a start from r²SCAN made seven crystals' gaps 6 to 15% narrower.", "Si₀.₂₅Ge₀.₇₅": {"valence": -0.53, "conduction": 0.48}}}, "lowest held charges as the Fermi level rises through the gap of Si₀.₂₅Ge₀.₇₅": {"HSE06": ["0"], "HISS": ["0"], "TASK": ["0"], "r²SCAN": ["0"]}, "charge_transition_levels": [{"charges": "+2/+1", "eV": {"HSE06": -0.7, "HISS": -0.56, "TASK": -1.08, "r²SCAN": -1.0}, "against Si₀.₂₅Ge₀.₇₅": {"under the valence edge": ["HSE06", "HISS", "TASK", "r²SCAN"]}, "in_HSE06": {"both_charges_can_be_the_lowest": false, "mass_weighted_distortion_angstrom_root_u": 4.1, "from the edges of Si₀.₂₅Ge₀.₇₅, eV": {"over_valence": -0.7, "under_conduction": 1.54}, "from the edges of amorphous SiO₂, eV": {"over_valence": 3.65, "under_conduction": 3.83}, "eV in a cell of twice the area": -0.87}}, {"charges": "+2/0", "eV": {"HSE06": -1.79, "HISS": -1.63, "TASK": -2.22, "r²SCAN": -2.0}, "against Si₀.₂₅Ge₀.₇₅": {"under the valence edge": ["HSE06", "HISS", "TASK", "r²SCAN"]}, "in_HSE06": {"both_charges_can_be_the_lowest": true, "mass_weighted_distortion_angstrom_root_u": 14.7, "note": "The two charges differ in their bonds, so the distortion and any relaxation energy include that rebonding, which may have a barrier.", "from the edges of Si₀.₂₅Ge₀.₇₅, eV": {"over_valence": -1.79, "under_conduction": 2.63}, "from the edges of amorphous SiO₂, eV": {"over_valence": 2.56, "under_conduction": 4.92}, "eV in a cell of twice the area": -1.85}}, {"charges": "+1/0", "eV": {"HSE06": -2.88, "HISS": -2.7, "TASK": -3.36, "r²SCAN": -3.01}, "against Si₀.₂₅Ge₀.₇₅": {"under the valence edge": ["HSE06", "HISS", "TASK", "r²SCAN"]}, "in_HSE06": {"both_charges_can_be_the_lowest": false, "mass_weighted_distortion_angstrom_root_u": 12.9, "note": "The two charges differ in their bonds, so the distortion and any relaxation energy include that rebonding, which may have a barrier.", "from the edges of Si₀.₂₅Ge₀.₇₅, eV": {"over_valence": -2.88, "under_conduction": 3.72}, "from the edges of amorphous SiO₂, eV": {"over_valence": 1.47, "under_conduction": 6.01}, "eV in a cell of twice the area": -2.83}}], "U = E(q+1) + E(q−1) − 2E(q), in eV, by q": {"+1": {"HSE06": -2.18, "HISS": -2.14, "TASK": -2.27, "r²SCAN": -2.01}}, "charge_states": [{"charge": "+2", "formation_energy_eV": {"HSE06": 9.01, "HISS": 9.19, "r²SCAN": 9.6}, "in_HSE06": {"net_spin_moment_mu_B": 0, "atoms": [{"atom": "Si119", "bonds_angstrom": {"O179": 1.578, "O193": 1.583, "O150": 1.629, "O143": 1.773}, "bond_angles_degrees": [86.5, 108.1, 108.8, 114.2, 115.8, 122.4], "iao_charge": 1.81, "iao_charge_in_the_clean_stack": 1.84}, {"atom": "Si140", "bonds_angstrom": {"O167": 1.55, "O206": 1.552, "O192": 1.553}, "bond_angles_degrees": [113.5, 122.3, 124.0], "iao_charge": 1.93, "iao_charge_in_the_clean_stack": 1.85}], "distances_across_the_defect_angstrom": {"Si119–Si140": 4.88}, "new_bonds_angstrom": {"Si119–O143": 1.77}, "largest_move_of_a_host_atom_angstrom": {"within 5 Å": 1.23, "beyond": 0.22}, "localised_orbitals": [{"eV": 0.91, "spin": "both", "filling": 0.0, "share_on_the_near_atoms": 0.68, "largest_shares": {"Si140": 0.33, "O192": 0.09, "O167": 0.09, "O206": 0.08}}], "included_correction_for_periodic_images_eV": 0.39, "near_atoms_angstrom": {"Si140": [-0.35, -0.56, 2.05], "O206": [-0.26, 0.97, 2.29], "O192": [0.88, -1.49, 1.87], "O150": [1.49, 1.35, -1.84], "Si119": [-0.04, 1.56, -2.33], "O167": [-1.71, -1.28, 1.85], "O179": [-0.63, 0.17, -2.79], "O193": [-1.13, 2.28, -1.43], "O159": [0.06, 3.06, 0.79], "Si120": [0.37, 2.53, 2.27], "O204": [2.94, 0.01, 1.92], "Si142": [2.54, -1.52, 1.92], "O197": [-2.6, 2.33, 0.84], "Si114": [-2.59, 2.58, -0.76], "O205": [3.06, -2.22, 0.59], "O176": [1.94, 2.37, 2.47], "Si105": [2.25, 1.97, -3.18], "O143": [0.63, 2.54, -3.65]}}, "change of HSE06's formation energy in a cell of twice the area, eV": 0.15}, {"charge": "+1", "formation_energy_eV": {"HSE06": 8.31, "HISS": 8.63, "r²SCAN": 8.6}, "in_HSE06": {"net_spin_moment_mu_B": 1, "atoms": [{"atom": "Si119", "bonds_angstrom": {"O193": 1.576, "O179": 1.578, "O150": 1.627, "O143": 1.803}, "bond_angles_degrees": [85.6, 108.9, 109.2, 112.1, 113.7, 125.4], "iao_charge": 1.81, "iao_charge_in_the_clean_stack": 1.84}, {"atom": "Si140", "bonds_angstrom": {"O167": 1.611, "O192": 1.622, "O206": 1.642}, "bond_angles_degrees": [104.5, 112.3, 112.6], "iao_charge": 1.39, "iao_charge_in_the_clean_stack": 1.85}], "distances_across_the_defect_angstrom": {"Si119–Si140": 4.24}, "new_bonds_angstrom": {"Si119–O143": 1.8}, "largest_move_of_a_host_atom_angstrom": {"within 5 Å": 1.19, "beyond": 0.23}, "hirshfeld_spins": {"Si140": 0.67}, "hyperfine_couplings_MHz": [{"atom": "Si140", "isotope": "Si-29", "isotropic": -1070.2, "principal_values": [-1180.4, -1015.4, -1014.8]}, {"atom": "O167", "isotope": "O-17", "isotropic": -99.0, "principal_values": [-113.5, -92.4, -91.2]}, {"atom": "O206", "isotope": "O-17", "isotropic": -62.8, "principal_values": [-89.5, -50.1, -48.9]}, {"atom": "O192", "isotope": "O-17", "isotropic": -60.3, "principal_values": [-83.4, -49.2, -48.1]}], "localised_orbitals": [{"eV": -1.71, "spin": "up", "filling": 1.0, "share_on_the_near_atoms": 0.83, "largest_shares": {"Si140": 0.53, "O206": 0.09, "O192": 0.09}}], "included_correction_for_periodic_images_eV": 0.08, "near_atoms_angstrom": {"Si140": [-0.39, -0.46, 1.42], "O192": [0.82, -1.48, 1.79], "O206": [-0.32, 0.93, 2.3], "O150": [1.5, 1.36, -1.82], "O167": [-1.73, -1.31, 1.71], "Si119": [-0.04, 1.55, -2.29], "O179": [-0.6, 0.16, -2.79], "O193": [-1.16, 2.29, -1.47], "O159": [0.04, 3.04, 0.76], "Si120": [0.3, 2.43, 2.25], "Si142": [2.43, -1.53, 1.91], "O204": [2.97, -0.03, 1.94], "O197": [-2.62, 2.36, 0.83], "Si114": [-2.61, 2.6, -0.76], "O205": [3.06, -2.24, 0.62], "O176": [1.9, 2.34, 2.44], "Si105": [2.25, 1.97, -3.17], "O143": [0.63, 2.53, -3.64]}}, "change of HSE06's formation energy in a cell of twice the area, eV": -0.01, "higher_forms_without_the_electronic_search": {"r²SCAN": [{"eV_higher": 0.08, "net_spin_moment_mu_B": 1, "new_bonds_angstrom": {"Si119–O143": 1.8}}]}}, {"charge": "0", "formation_energy_eV": {"HSE06": 5.42, "HISS": 5.93, "r²SCAN": 5.6}, "in_HSE06": {"net_spin_moment_mu_B": 0, "atoms": [{"atom": "Si119", "bonds_angstrom": {"O179": 1.619, "O193": 1.628, "O150": 1.647, "Si140": 2.443}, "bond_angles_degrees": [105.4, 107.2, 107.2, 108.4, 108.8, 119.2], "iao_charge": 1.38, "iao_charge_in_the_clean_stack": 1.84}, {"atom": "Si140", "bonds_angstrom": {"O192": 1.618, "O167": 1.63, "O206": 1.639, "Si119": 2.443}, "bond_angles_degrees": [103.0, 106.1, 107.7, 110.2, 112.0, 117.9], "iao_charge": 1.42, "iao_charge_in_the_clean_stack": 1.85}], "distances_across_the_defect_angstrom": {"Si119–Si140": 2.44}, "new_bonds_angstrom": {"Si119–Si140": 2.44}, "largest_move_of_a_host_atom_angstrom": {"within 5 Å": 0.68, "beyond": 0.53}, "included_correction_for_periodic_images_eV": 0.0, "near_atoms_angstrom": {"Si140": [-0.36, -0.33, 1.06], "Si119": [-0.27, 0.62, -1.2], "O192": [0.89, -1.31, 1.3], "O206": [-0.36, 0.95, 2.09], "O150": [1.18, 1.11, -1.8], "O179": [-0.81, -0.49, -2.25], "O167": [-1.64, -1.27, 1.43], "O193": [-1.3, 1.87, -1.23], "O159": [0.21, 3.1, 0.73], "Si120": [0.31, 2.42, 2.19], "Si142": [2.39, -1.59, 1.8], "Si114": [-2.67, 2.51, -0.69], "O204": [3.04, -0.2, 2.26], "O197": [-2.74, 2.47, 0.92], "O176": [1.88, 2.19, 2.5], "O205": [3.23, -2.22, 0.58], "Si105": [1.93, 1.84, -3.06]}}, "change of HSE06's formation energy in a cell of twice the area, eV": 0.04}], "to_add_to_HSE06's_formation_energies_eV": {"with O from amorphous SiO₂ that is in equilibrium with the element Si": -4.29}, "agreement_of_the_functionals": {"formation_energies_of_one_sign": "3 of 3"}, "run_times": ["r²SCAN relaxation in our DFT code, 12 runs (211 to 212 atoms): 55 to 951 s each on 16 vCPUs (AMD EPYC, AMD EPYC 9755, Intel Xeon, Intel Xeon 6975P-C).", "search of the defect's forms with the learned potential PET-MAD, 2 runs (211 atoms): 206 to 266 s each on 16 vCPUs (AMD EPYC).", "r²SCAN single point with a search for lower states in our DFT code, 4 runs (211 to 212 atoms): 140 to 260 s each on 16 vCPUs (AMD EPYC, Intel Xeon).", "r²SCAN rough single points on the proposed forms in our DFT code, 2 runs (211 atoms): 60 to 138 s each on 16 vCPUs (AMD EPYC, Intel Xeon 6975P-C).", "relaxations with a learned potential, and not DFT, 6 runs (211 atoms): 6 to 15 s each on one shared H100.", "HSE06 relaxation in our DFT code, 3 runs (211 to 212 atoms): 328 to 797 s each on 16 vCPUs (AMD EPYC, Intel Xeon).", "HSE06 single point with a search for lower states in our DFT code (212 atoms): 38 s on one H200.", "HSE06 relaxation in our DFT code (211 atoms): 900 s on 32 vCPUs (Intel Xeon).", "HSE06 single point with a search for lower states in our DFT code, 4 runs (211 atoms): 586 to 2,537 s each on 32 vCPUs (AMD EPYC).", "HISS single point with a search for lower states in our DFT code, 3 runs (211 atoms): 724 to 1,887 s each on 32 vCPUs (AMD EPYC, Intel Xeon).", "HISS single point with a search for lower states in our DFT code (212 atoms): 64 s on one H100.", "TASK single point with a search for lower states in our DFT code, 4 runs (211 to 212 atoms): 139 to 413 s each on 16 vCPUs (AMD EPYC, AMD EPYC 9755, Intel Xeon 6975P-C, Intel Xeon Platinum 8488C).", "HSE06 relaxation in our DFT code (424 atoms): 44 s on one H200.", "HSE06 relaxation in our DFT code, 3 runs (423 atoms): 47 to 108 s each on one H100."]}